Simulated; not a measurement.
{"formula": "BaTe", "space_group": "Fm-3m", "property": "relaxed structure and ground state", "method": {"name": "PBEsol", "program": "dft", "in_general": "The crystal is relaxed with density functional theory in a plane-wave PAW code, using PBEsol, a GGA functional, with spin. DFT starts from a learned potential's guess (PET-MAD or PET-OMat) where that lies near the starting structure, and from the starting structure too where the guess goes far. A few collinear magnetic orders are tried wherever a moment survives, and the relaxation keeps the starting symmetry unless such an order lowers it. All this is at 0 K, for perfectly ordered crystals, without zero-point energy, spin–orbit coupling, a Hubbard U or long-range dispersion forces.", "caveats": ["Spin–orbit coupling, which is left out, may narrow this gap. In our tests on 257 tellurides, pooled over methods from PBE and r²SCAN to hybrids and G₀W₀, it took 0.2 eV off the gap in the median, and up to 0.6."]}, "values": {"volume_Å3_per_atom": 41.81, "density_g_per_cm3": 5.26, "formation_energy_eV_per_atom": -1.793, "band_gap_eV": 1.46, "least_direct_gap_eV": 1.82, "magnetic_order": "none"}, "structure": {"cell": {"a": 6.941}, "sites": [["Ba", "4a", 0, 0, 0], ["Te", "4b", 0.5, 0.5, 0.5]], "relaxed_in": "PBEsol", "starting_structure": "a measured one from the Crystallography Open Database", "before_relaxation": {"space_group": "Fm-3m", "cell": {"a": 6.986}, "sites": [["Ba", "4a", 0, 0, 0], ["Te", "4b", 0.5, 0.5, 0.5]]}}, "measured": ["Measured at an unlisted temperature: a = 6.986 Å (Wyckoff, Crystal Structures, volume 1, 1963; COD 9008602). The relaxed volume is 1.9% smaller."], "notes_on_the_results": {"notes": ["Relaxed BaTe: space group Fm-3m, 2 atoms in the primitive cell, 41.81 Å³ per atom, 5.26 g/cm³", "Neighbours: Ba has 6 Te at 3.47 Å [BaTe₆ octahedron]. Te has 6 Ba at 3.47 Å.", "Formation energy: −1.793 eV per atom, from bcc Ba (space group Im-3m) and trigonal Te (space group P3_121).", "Magnetism: no moments survive from a start with parallel spins.", "Band gap (PBEsol): 1.46 eV, indirect, from Γ to X. The least direct gap is 1.82 eV, at X. Spin–orbit coupling, which is left out, may narrow this gap. In our tests on 257 tellurides, pooled over methods from PBE and r²SCAN to hybrids and G₀W₀, it took 0.2 eV off the gap in the median, and up to 0.6."]}, "run_times": {"this_calculation": ["PBEsol single point (2 atoms, 5×5×5 k-mesh, spin-polarised): 1 s on 4 vCPUs (AMD EPYC).", "PBEsol relaxation, 2 runs (2 atoms): 2 s (5×5×5 k-mesh, 5 steps) and 2 s (432 k-points, 3 steps) on 4 vCPUs (AMD EPYC).", "PBEsol single point with band energies, 3 runs (2 atoms, 5×5×5 k-mesh): from 1 s (bands at 47 k-points) to 1 s (bands at 6 k-points) on 4 vCPUs (AMD EPYC), summing to 3 s.", "Together these used 32 vCPU-seconds."]}}